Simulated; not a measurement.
{"formula": "SrCrSi4O10", "space_group": "P4/ncc", "property": "relaxed structure and formation energy", "method": {"name": "r²SCAN+U (U = 1 eV on Cr)", "program": "dft", "known_error": "On oxides and halides with a U in our tests, it missed measured formation enthalpies by 0.03 eV per atom and volumes by 1% on average. Its competing phases and elements may have used any of our builds. Put on one zero, their energies agreed within 0.13 meV per atom in nine of ten, but about one magnetic run in fifty ended in another state."}, "notes": ["A learned potential took the relaxation's first steps, and DFT finished it. No distortion of lower symmetry was looked for, except any that an order of spins or orbitals brings, so the crystal may be unstable against one.", "The hull is built from a list of measured and predicted phases of these elements, in the same method. Most of those were relaxed by a learned potential and then loosely by DFT, which in a few left the potential's cell as it was.", "The energies of the metals with a U, and of O₂, F₂ and Cl₂, each have a shift that is fitted to measured formation enthalpies.", "A label such as O1 counts that element's sites, in the structure's order.", "The formation energy is relative to fcc Sr (ferromagnetic in r²SCAN, unlike the real metal; the moments lower that metal by about 8 meV per Sr atom), Cr's fitted energy, diamond Si and O₂'s fitted energy.", "Our list of phases has no other structure of this formula, so none was compared.", "In our tests on oxides, the gap in r²SCAN with a U missed measured ones by 0.5 eV on average, and was about as often too wide as too narrow.", "r²SCAN+U can choose the wrong magnetic order, or give one to a crystal that really has none."], "caution": "Some of these results are doubtful; see the notes after them.", "values": {"formation_energy_eV_per_atom": -3.049, "energy_above_hull_meV_per_atom": 3, "band_gap_eV": 3.23, "gap_is_direct": true, "least_direct_gap_eV": 3.23, "density_g_per_cm3": 3.14, "volume_Å3_per_atom": 13.61, "magnetic_order": "antiferromagnetic", "kind_of_order_is_decided_in_this_method": false, "net_moment_μB_per_formula_unit": 0.0, "dimensions_of_bonding": 3, "is_polar": false, "nearest_neighbours_Å": {"Si–O": 1.59, "Cr–O": 1.99, "Sr–O": 2.52}, "neighbours": {"Sr": "8 O (4 at 2.52 and 4 at 2.80 Å)", "Cr": "4 O at 1.99 Å [CrO₄ square]", "Si": "4 O at 1.59 to 1.64 Å [SiO₄ tetrahedron, angles 104 to 114°]", "O1": "2 Si at 1.61 Å (177° apart)", "O2": "2 Si at 1.63 and 1.64 Å (150° apart) and 1 Sr at 2.80 Å", "O3": "1 Si at 1.59 Å, 1 Cr at 1.99 Å (Si–O–Cr 130°) and 1 Sr at 2.52 Å"}, "shortest_distances_of_other_pairs_Å": {"Si–Si": 3.16, "Cr–Si": 3.25, "Sr–Si": 3.32, "Sr–Cr": 3.97}, "lowest_mixture_of_other_formulas": [{"formula": "SiO2", "space_group": "P3_221", "share_of_atoms": 0.562, "formation_energy_eV_per_atom": -3.12, "structure_is_from": "the Materials Project"}, {"formula": "SrSiO3", "space_group": "C2/c", "share_of_atoms": 0.312, "formation_energy_eV_per_atom": -3.359, "structure_is_from": "the Materials Project"}, {"formula": "Cr2O3", "space_group": "R-3c", "share_of_atoms": 0.104, "formation_energy_eV_per_atom": -2.375, "structure_is_from": "the Materials Project"}, {"formula": "Cr", "share_of_atoms": 0.021}], "energy_above_that_mixture_meV_per_atom": 3}, "measured": ["Measured at an unlisted temperature: a = 7.456 Å and c = 15.541 Å (Miletich et al., American Mineralogist 82, 697, 1997; COD 9001856). The relaxed volume is 0.8% larger. In the measured cell, the relaxed fractional coordinates put every atom within 0.02 Å of its measured place.", "Measured: volume 13.50 Å³/atom (diffraction)."], "structure": {"origin_choice": 2, "cell": {"a": 7.469, "c": 15.612}, "sites": [["Sr", "4b", 0.75, 0.25, 0], ["Cr", "4c", 0.25, 0.25, 0.0859], ["Si", "16g", 0.0089, 0.0731, 0.3494], ["O", "8f", 0.5365, 0.4635, 0.25], ["O", "16g", 0.0018, 0.2114, 0.8685], ["O", "16g", 0.0105, 0.1318, 0.0858]], "relaxed_in": "r²SCAN+U (U = 1 eV on Cr)", "before_relaxation": {"source": "a measured one from the Crystallography Open Database", "space_group": "P4/ncc", "origin_choice": 2, "cell": {"a": 7.456, "c": 15.541}, "sites": [["Sr", "4b", 0.75, 0.25, 0], ["Cr", "4c", 0.25, 0.25, 0.0856], ["Si", "16g", 0.0096, 0.0729, 0.3491], ["O", "8f", 0.5364, 0.4636, 0.25], ["O", "16g", 0.0027, 0.2128, 0.8681], ["O", "16g", 0.0106, 0.1298, 0.0857]]}}, "notes_on_the_results": {"notes": ["The lowest orders that were compared lie within 1 meV per magnetic atom of each other, so in this method the crystal would order only below about 10 K, if at all, unless other pairs of spins couple more strongly.", "Through its 8 O, Sr shares edges with 4 Si, and corners with 4 Cr and 4 Si. Through its 4 O, Cr shares corners with 4 Sr and 4 Si. Through its 4 O, Si shares an edge with 1 Sr, and corners with 1 Sr, 1 Cr and 3 Si (Si–O–Si 150 to 177°).", "The relaxed crystal is itself among the listed phases, one from the Materials Project, and the Materials Project or the COD lists a sample in its space group.", "The lowest calculated mixture of competing phases rests on the fitted energy of Cr, with which that metal's compounds are usually off by 0.1 eV for each of its atoms, and seldom by over 0.3. Alloys and other metal-rich compounds of Cr are left out in r²SCAN+U, and one of them might lower the mixture.", "The magnetic order is undecided, since the lowest states are too close to rank with confidence.", "The gap depends on the order: in r²SCAN+U and on the same k-points, another state, with a net moment of 2.0 μB per formula unit, has a gap that is 0.13 eV narrower.", "Occupations of the d shells' natural orbitals, out of 1 for each spin, with U = 1 eV on Cr: Cr, majority 0.99 × 2, 0.98, 0.91, 0.24 and minority 0.18, 0.07, 0.04 × 3.", "The electrons with a U may settle in several states, and this is the lowest that a search found in this cell.", "The band gap is direct, at Γ."]}, "run_times": {"relaxation_and_ground_state": ["The learned potential PET-OMat, first guess at the structure, which DFT may not use (64 atoms): 10 s on 4 vCPUs (AMD EPYC).", "r²SCAN+U single point, 16 runs (spin-polarised): from 15 s (64 atoms, 8 k-points, light settings) to 68 s (64 atoms, 75 k-points) on 16 vCPUs (AMD EPYC), summing to 8.8 min.", "r²SCAN+U search for the lowest filling of the orbitals, 2 runs (64 atoms, 4 k-points, spin-polarised, light settings): 43 to 90 s each on 4 vCPUs (AMD EPYC).", "r²SCAN+U relaxation (64 atoms, 18 k-points, spin-polarised, 6 steps): 49 s on 16 vCPUs (AMD EPYC).", "r²SCAN+U single point with band energies, 2 runs (64 atoms, 75 k-points, spin-polarised): 87 s (bands at 15 k-points) and 93 s (bands at 7 k-points) on 16 vCPUs (AMD EPYC).", "Together these used 3.5 vCPU-hours."]}}